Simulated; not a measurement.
{"formula": "BaSbSe3", "space_group": "P2_1/c", "property": "Mössbauer parameters", "of": {"nucleus": "121Sb"}, "method": {"name": "r²SCAN+rVV10", "program": "dft", "known_error": "These runs use's own PAW data, which differ from the ground state's."}, "notes": ["The parameters are for atoms at rest. Velocities are for the γ ray of 37.13 keV. The coupling is eQVzz, for the ground level's tabulated quadrupole moment Q of −543 mb (Stone, IAEA, INDC(NDS)-0833, 2021).", "Spin–orbit coupling is left out, which can move the gradients at and beside Sb. In our tests it moved some heavy elements' by next to nothing, and Bi's in Bi₂Se₃ by over half."], "caution": "The crystal's structure or ground state is in some doubt; see the notes after the results.", "values": {"sites": {"Sb": {"isomer_shift_mm_per_s": -4.37, "quadrupole_coupling_mm_per_s": -4.49, "Vzz_1e21_V_per_m2": 10.2, "asymmetry": 0.62, "Vzz_axis": "at 64° to its shortest bond (to Se)"}}}, "structure": {"cell": {"a": 9.231, "b": 6.761, "c": 11.444, "beta": 121.85}, "sites": [["Ba", "4e", 0.1349, 0.2296, 0.1607], ["Sb", "4e", 0.414, 0.749, 0.404], ["Se", "4e", 0.0857, 0.7027, 0.1909], ["Se", "4e", 0.27, 0.0876, 0.4718], ["Se", "4e", 0.4483, 0.5933, 0.6271]], "relaxed_in": "r²SCAN+rVV10", "starting_structure": "a calculated one from the Alexandria database"}, "ground_state": {"method": "r²SCAN+rVV10", "program": "dft", "energy_above_hull_meV_per_atom": 106, "magnetic_order": "none"}, "notes_on_the_results": {"notes": ["By Löwdin's projections in the DFT code, Sb's valence shell holds 1.77 s and 2.54 p electrons, of which the p orbital along the axis of Vzz holds 0.80 electrons, and the two across it 0.87 each on average. These counts move charge from anions to cations, so they compare only between sites with like neighbours, and to about 0.03 electron. In our tests an imbalance of under 0.2 electron followed the gradient poorly. In a few test crystals an s electron was worth about −19 mm/s of shift, and a p electron +1.", "The isomer shift is against InSb, from the density at the nucleus by a straight line that is fitted to the measured shifts of 16 sites. How well it ranks similar crystals hasn't been tested.", "The remaining notes are on the crystal's structure and ground state.", "Another structure of this formula, one from Alexandria in space group P2_12_12_1, lies 102 meV per atom below the crystal.", "The ground state's bands, in r²SCAN+rVV10, touch or overlap only slightly, and that functional can close a real gap."]}, "run_times": {"this_property": ["r²SCAN+rVV10 single point with electric field gradients (20 atoms, 320 k-points): 40 s on 16 vCPUs (Intel Xeon).", "r²SCAN+rVV10 single point with electric field gradients on a coarser k-mesh as a check (20 atoms, 150 k-points): 2.5 min on 4 vCPUs (Intel Xeon).", "r²SCAN+rVV10 single point (20 atoms, 72 k-points): 46 s on 16 vCPUs (Intel Xeon).", "Together these used 33 vCPU-minutes."]}}